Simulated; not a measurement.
{"material": "amorphous SiO₂/largely crystalline HfO₂ with an oxide layer of 50% P and 50% Tc", "family": "dipole layers between amorphous silica and largely crystalline hafnia", "design": {"dopant": "P", "codopant": "Tc", "share": 50}, "added_cations_1e14_per_cm2": {"P": 3.63, "Tc": 3.63}, "method": "Learned potentials made this structure. NEP89 quenched the two films, and PET-MAD relaxed them, and then, with every mass set to 25 u, melted the middle of the stack at 5000 K, held it at 3200 K for 4.5 ps, cooled it to 1400 K in 9 ps and then to 100 K, and relaxed it. r²SCAN at 500 eV (PAW, Γ point, dipole correction) then relaxed it for up to 12 steps, towards 0.12 eV/Å. Atoms tagged 0 stayed where the potentials put them, and those tagged 2 moved as one body. The undoped stacks' and crystalline oxides' values were calculated beforehand in the DFT code, with the same PAW files. A threshold shift is the vacuum step of a blank, which is the same stack with a layer of HfO₂, less this stack's. In trials with P alone, no chain of bonds joined the silica to the hafnia in 3 of 16 cells. The shift of such a cell is that of two separate faces with the oxide between them, and not of a bonded gate stack. In trials with Tc alone, no chain of bonds joined the silica to the hafnia in 8 of 11 cells. The shift of such a cell is that of two separate faces with the oxide between them, and not of a bonded gate stack.", "check_against_measurements": "This method missed its check: for six elements, differences between mean shifts were 0.32 V off, where 0.25 was allowed and predicting no change gives 0.44. That supports a large change's direction, and not its size. The other quantities are unchecked. No measured shift was compared for P. No measured shift was compared for Tc.", "limits": "There is no silicon channel, gate metal or fixed charge, and the layer was put at the interface by hand. The potentials have no explicit long-range electrostatics. PET-MAD's energies favour large dipoles more than r²SCAN's do, so it probably exaggerates differences between layers. The slab's free faces can set its gap. The melt's height is fixed by an assumed volume for each oxide, which the added thickness mostly repeats.", "note": "This is one small glass. Its step scatters from glass to glass by 0.6 to 1.2 V, depending on the layer, so only the mean of many is a prediction. A state's shares are as the DFT code divides it among the atoms, and another division would give other shares.", "zero_of_the_shifts": "The blank only adds HfO₂ to HfO₂, which should shift nothing, yet its vacuum step lies 0.26 ± 0.05 V from that of the stack with no layer, for an unknown cause. So the zero of these shifts is unsure by about that much, and those from the blank were mostly more negative than the measured ones.", "r2SCAN": {"vacuum_step_hafnia_less_silica_eV": -1.386, "slab_gap_eV": 0.818, "highest_filled_state_shares": {"O": 0.95, "Si": 0.0, "Hf": 0.05, "P": 0.0, "Tc": 0.0}, "lowest_empty_state_shares": {"O": 0.47, "Si": 0.0, "Hf": 0.03, "P": 0.0, "Tc": 0.5}, "threshold_shift_V": -0.254, "largest_force_left_eV_per_angstrom": 0.108, "dopants": {"P": {"effective_coordination_number": 3.92, "oxygen_bond_angstrom": 1.536, "share_of_its_oxygens_on_Si": 0.12, "share_of_its_oxygens_on_Hf": 0.69}, "Tc": {"effective_coordination_number": 4.11, "oxygen_bond_angstrom": 1.744, "share_of_its_oxygens_on_Si": 0.05, "share_of_its_oxygens_on_Hf": 0.47}}, "Si_O_Si_bridges": 46, "oxygens_on_one_Si": 4, "O_O_bonds": 0}, "HSE06_on_that_structure": {"vacuum_step_hafnia_less_silica_eV": -1.481, "slab_gap_eV": 1.668}, "structure_from_the_learned_potentials": {"cell_angstrom": [10.5, 10.5, 31.0], "elements": "O O Si O Si O Si O O O O Si O Si O O Si O O O O O O Si O O O O Si O O O Si Si Si O O Si O O Si O Si O O Si Si O O Si O Si Si O Si Si O O O O O O O O O O O Si O O Si Si O O Hf Hf O O O Hf Hf O O O O Hf Hf O Hf O Hf Hf O O O O O O O Hf Hf O O O O O O O O O Hf Hf O O O Hf Hf O O Hf O Hf O O O O Hf O Hf Hf O Hf Hf O O O O O Hf O Hf O O O O O O O O O P O O Tc P Tc P P O Tc O O O O O O O Tc O O O O O O O O", "tags": "00001100111011010101000000110000100001011011001110101111010001100100101011122122111212212221211121221111211112211212122221222111222112221212122111111111111111111111111111111111", "positions_angstrom": [[2.664, 7.051, 7.314], [5.564, 3.476, 7.786], [6.219, 0.589, 6.815], [2.446, 10.055, 8.725], [4.402, 4.166, 11.619], [5.684, 0.056, 9.983], [6.163, 3.412, 6.285], [1.375, 8.033, 5.281], [1.774, 9.174, 12.623], [6.751, 6.664, 9.924], [9.752, 9.457, 12.195], [8.824, 4.387, 7.103], [0.502, 0.866, 16.502], [6.691, 2.27, 12.027], [7.292, 1.156, 7.928], [0.904, 5.386, 10.495], [5.41, 6.345, 5.792], [4.149, 7.15, 9.64], [6.736, 7.254, 5.482], [8.218, 10.365, 10.128], [0.376, 8.959, 7.533], [8.032, 5.595, 7.783], [9.531, 3.603, 8.343], [0.558, 3.048, 8.365], [3.46, 4.846, 8.364], [6.916, 9.828, 6.081], [7.52, 8.102, 18.472], [7.033, 2.242, 10.409], [0.179, 8.973, 5.934], [4.008, 6.889, 5.097], [3.392, 2.081, 8.386], [5.607, 4.732, 5.468], [1.263, 3.969, 11.194], [7.649, 8.38, 6.273], [3.836, 6.4, 8.241], [9.908, 4.815, 5.962], [5.872, 1.86, 5.818], [9.607, 10.498, 10.949], [5.21, 6.528, 7.39], [0.24, 10.223, 9.875], [9.566, 2.479, 12.783], [7.77, 8.082, 7.883], [5.374, 7.001, 10.723], [1.274, 7.849, 9.72], [9.162, 8.438, 5.635], [3.307, 0.58, 7.763], [7.968, 6.808, 8.869], [9.753, 1.454, 11.543], [0.182, 3.617, 12.357], [0.934, 4.253, 5.857], [2.775, 4.041, 11.837], [4.21, 3.451, 8.649], [7.071, 0.866, 9.552], [6.451, 0.645, 12.363], [1.087, 9.25, 8.942], [5.502, 10.068, 11.532], [0.987, 2.714, 5.235], [4.642, 3.516, 10.168], [1.383, 4.032, 7.386], [1.86, 5.415, 5.224], [4.829, 0.07, 7.511], [1.149, 2.976, 9.878], [2.828, 2.785, 14.807], [2.594, 0.757, 6.308], [7.766, 3.491, 6.304], [7.988, 2.947, 12.716], [0.278, 0.039, 5.428], [2.464, 6.873, 5.694], [5.614, 8.418, 11.542], [0.528, 1.597, 7.617], [0.276, 6.85, 10.5], [1.073, 1.298, 6.087], [7.793, 7.281, 21.944], [9.217, 3.178, 16.839], [0.894, 6.657, 20.41], [2.437, 8.782, 25.482], [0.966, 8.785, 24.088], [3.062, 0.229, 20.179], [8.937, 8.793, 23.881], [2.439, 1.78, 25.481], [3.982, 5.373, 21.773], [7.141, 4.199, 21.387], [2.17, 0.186, 22.35], [1.291, 0.033, 25.902], [9.487, 5.732, 20.046], [2.438, 5.278, 25.479], [10.355, 3.531, 24.366], [1.457, 5.433, 18.929], [7.692, 5.283, 25.466], [3.736, 7.031, 25.852], [5.101, 7.032, 24.376], [3.457, 1.622, 21.77], [3.735, 0.031, 25.857], [6.349, 1.418, 19.428], [4.879, 1.722, 16.801], [2.122, 5.649, 21.538], [8.938, 1.782, 23.884], [6.451, 6.662, 16.309], [0.97, 5.281, 24.083], [5.099, 0.032, 24.379], [5.994, 3.407, 19.959], [8.541, 0.357, 17.754], [4.765, 7.193, 22.081], [4.629, 3.43, 22.161], [3.683, 8.786, 23.896], [9.102, 6.158, 17.156], [7.229, 4.175, 18.651], [4.093, 2.41, 19.661], [3.472, 8.232, 14.477], [6.213, 8.783, 24.082], [5.102, 3.531, 24.376], [9.08, 1.425, 16.087], [10.036, 8.47, 20.214], [6.215, 1.78, 24.089], [10.166, 3.749, 22.071], [10.356, 7.032, 24.364], [2.77, 3.955, 18.854], [8.988, 7.035, 25.834], [6.545, 0.03, 25.901], [7.69, 8.784, 25.468], [8.941, 5.284, 23.881], [1.108, 10.13, 20.737], [1.291, 3.532, 25.902], [8.986, 0.035, 25.844], [3.687, 1.779, 23.895], [2.173, 8.307, 20.675], [8.661, 5.313, 21.797], [10.169, 9.811, 22.28], [7.693, 1.781, 25.472], [10.353, 0.035, 24.369], [3.735, 3.528, 25.852], [4.056, 9.048, 21.353], [4.381, 0.61, 18.636], [6.215, 5.283, 24.082], [6.546, 3.536, 25.897], [1.294, 7.03, 25.897], [10.245, 6.979, 22.234], [8.986, 3.534, 25.837], [7.228, 10.174, 18.931], [3.687, 5.278, 23.895], [9.115, 4.425, 18.325], [0.969, 1.783, 24.087], [6.547, 7.034, 25.895], [4.878, 0.186, 22.206], [5.837, 10.104, 17.245], [10.123, 3.213, 19.624], [1.803, 2.368, 18.028], [2.753, 0.137, 17.473], [9.745, 1.82, 14.218], [0.237, 7.249, 12.084], [1.431, 0.898, 17.69], [9.33, 6.899, 9.756], [4.872, 10.488, 14.882], [2.906, 4.359, 15.395], [0.25, 2.802, 20.948], [8.975, 8.594, 21.702], [5.67, 0.656, 16.04], [0.347, 8.577, 12.94], [0.074, 8.392, 14.359], [3.266, 9.757, 13.85], [10.426, 1.367, 21.223], [7.037, 1.102, 15.539], [4.051, 10.346, 12.259], [1.811, 2.963, 20.902], [8.32, 8.563, 15.838], [5.166, 9.444, 19.704], [5.39, 3.171, 12.474], [7.841, 7.374, 16.91], [3.57, 4.393, 17.1], [1.348, 4.998, 15.437], [7.873, 9.723, 20.891], [4.946, 5.721, 11.649], [0.708, 0.242, 18.871], [4.43, 4.869, 19.849], [2.205, 0.18, 14.704], [3.881, 5.27, 14.358]]}, "structure_after_r2SCAN": {"cell_angstrom": [10.5, 10.5, 31.0], "elements": "O O Si O Si O Si O O O O Si O Si O O Si O O O O O O Si O O O O Si O O O Si Si Si O O Si O O Si O Si O O Si Si O O Si O Si Si O Si Si O O O O O O O O O O O Si O O Si Si O O Hf Hf O O O Hf Hf O O O O Hf Hf O Hf O Hf Hf O O O O O O O Hf Hf O O O O O O O O O Hf Hf O O O Hf Hf O O Hf O Hf O O O O Hf O Hf Hf O Hf Hf O O O O O Hf O Hf O O O O O O O O O P O O Tc P Tc P P O Tc O O O O O O O Tc O O O O O O O O", "tags": "00001100111011010101000000110000100001011011001110101111010001100100101011122122111212212221211121221111211112211212122221222111222112221212122111111111111111111111111111111111", "positions_angstrom": [[2.664, 7.051, 7.314], [5.564, 3.476, 7.786], [6.219, 0.589, 6.815], [2.446, 10.055, 8.725], [4.37, 4.187, 11.608], [5.623, 0.042, 9.949], [6.163, 3.412, 6.285], [1.375, 8.033, 5.281], [1.582, 9.224, 12.597], [6.737, 6.663, 9.913], [9.594, 9.502, 12.175], [8.824, 4.387, 7.103], [0.229, 0.783, 16.247], [6.608, 2.271, 11.99], [7.292, 1.156, 7.928], [0.858, 5.403, 10.524], [5.41, 6.345, 5.792], [4.136, 7.164, 9.634], [6.736, 7.254, 5.482], [8.146, 10.33, 10.087], [0.376, 8.959, 7.533], [8.032, 5.595, 7.783], [9.531, 3.603, 8.343], [0.558, 3.048, 8.365], [3.46, 4.846, 8.364], [6.916, 9.828, 6.081], [7.168, 8.087, 18.188], [6.951, 2.224, 10.379], [0.179, 8.973, 5.934], [4.008, 6.889, 5.097], [3.392, 2.081, 8.386], [5.607, 4.732, 5.468], [1.235, 3.98, 11.187], [7.649, 8.38, 6.273], [3.836, 6.4, 8.241], [9.908, 4.815, 5.962], [5.872, 1.86, 5.818], [9.531, 10.5, 10.884], [5.21, 6.528, 7.39], [0.206, 10.185, 9.876], [9.486, 2.475, 12.666], [7.77, 8.082, 7.883], [5.364, 7.007, 10.706], [1.27, 7.847, 9.734], [9.162, 8.438, 5.635], [3.307, 0.58, 7.763], [7.951, 6.806, 8.857], [9.674, 1.488, 11.399], [0.143, 3.594, 12.333], [0.934, 4.253, 5.857], [2.742, 4.089, 11.829], [4.21, 3.451, 8.649], [7.012, 0.849, 9.529], [6.346, 0.649, 12.338], [1.088, 9.244, 8.938], [5.43, 10.057, 11.491], [0.987, 2.714, 5.235], [4.611, 3.515, 10.174], [1.383, 4.032, 7.386], [1.86, 5.415, 5.224], [4.829, 0.07, 7.511], [1.154, 2.992, 9.875], [2.618, 3.022, 14.524], [2.594, 0.757, 6.308], [7.766, 3.491, 6.304], [7.921, 2.976, 12.625], [0.278, 0.039, 5.428], [2.464, 6.873, 5.694], [5.592, 8.419, 11.532], [0.528, 1.597, 7.617], [0.238, 6.864, 10.489], [1.073, 1.298, 6.087], [7.434, 7.252, 21.731], [9.015, 3.167, 16.604], [0.556, 6.623, 20.105], [2.079, 8.754, 25.203], [0.608, 8.757, 23.809], [2.703, 0.21, 19.926], [8.579, 8.765, 23.602], [2.081, 1.752, 25.202], [3.627, 5.346, 21.502], [6.786, 4.196, 21.121], [1.83, 0.129, 22.083], [0.933, 0.005, 25.624], [9.126, 5.728, 19.777], [2.08, 5.25, 25.2], [9.997, 3.503, 24.087], [1.06, 5.384, 18.632], [7.334, 5.255, 25.187], [3.378, 7.002, 25.573], [4.743, 7.004, 24.097], [3.121, 1.607, 21.512], [3.377, 0.003, 25.578], [6.051, 1.396, 19.208], [4.576, 1.798, 16.641], [1.766, 5.611, 21.232], [8.58, 1.754, 23.605], [5.932, 6.476, 16.26], [0.612, 5.252, 23.804], [4.741, 0.004, 24.1], [5.669, 3.38, 19.686], [8.256, 0.299, 17.528], [4.393, 7.167, 21.8], [4.276, 3.409, 21.9], [3.325, 8.758, 23.617], [8.676, 6.124, 16.838], [6.912, 4.13, 18.373], [3.771, 2.373, 19.442], [3.07, 8.577, 14.683], [5.855, 8.755, 23.804], [4.744, 3.503, 24.097], [8.824, 1.413, 15.882], [9.658, 8.429, 19.97], [5.857, 1.752, 23.81], [9.808, 3.728, 21.785], [9.998, 7.004, 24.086], [2.415, 3.925, 18.622], [8.63, 7.007, 25.555], [6.187, 0.002, 25.622], [7.332, 8.755, 25.189], [8.583, 5.256, 23.602], [0.753, 10.105, 20.481], [0.933, 3.504, 25.624], [8.628, 0.007, 25.565], [3.329, 1.751, 23.616], [1.798, 8.278, 20.39], [8.302, 5.298, 21.532], [9.79, 9.837, 22.021], [7.335, 1.753, 25.193], [9.995, 0.007, 24.09], [3.377, 3.5, 25.573], [3.683, 9.027, 21.092], [4.037, 0.588, 18.404], [5.857, 5.255, 23.803], [6.188, 3.508, 25.618], [0.936, 7.001, 25.618], [9.884, 6.974, 21.944], [8.628, 3.506, 25.558], [6.897, 10.156, 18.658], [3.329, 5.25, 23.616], [8.787, 4.43, 18.055], [0.611, 1.755, 23.808], [6.189, 7.006, 25.616], [4.525, 0.159, 21.929], [5.544, 10.162, 17.0], [9.802, 3.206, 19.342], [1.552, 2.287, 17.776], [2.466, 0.05, 17.2], [9.589, 1.716, 14.057], [0.107, 7.289, 12.066], [1.156, 0.824, 17.428], [9.31, 6.915, 9.738], [4.633, 10.663, 14.663], [2.812, 4.576, 15.134], [-0.093, 2.789, 20.668], [8.631, 8.562, 21.464], [5.395, 0.777, 15.852], [0.155, 8.605, 12.919], [-0.111, 8.435, 14.34], [3.008, 9.932, 13.718], [10.084, 1.353, 20.93], [6.761, 1.249, 15.384], [3.926, 10.306, 12.133], [1.466, 2.944, 20.639], [7.682, 8.377, 15.432], [4.804, 9.419, 19.441], [5.329, 3.176, 12.473], [7.346, 7.274, 16.639], [3.212, 4.472, 16.905], [1.374, 5.425, 14.942], [7.502, 9.631, 20.664], [4.939, 5.727, 11.626], [0.415, 0.187, 18.609], [4.089, 4.83, 19.59], [2.017, 0.576, 14.372], [4.053, 5.342, 14.285]]}, "run_times": ["melt and quench of 2 cells with the learned potential PET-MAD, 64 runs (176 atoms): 3,109 to 8,227 s each on 4 vCPUs (AMD EPYC, Intel Xeon).", "r²SCAN relaxation, 126 runs (176 atoms): 161 to 2,006 s each on 16 vCPUs (AMD EPYC, Intel Xeon).", "HSE06 single point, 3 runs (176 atoms): 823 to 1,023 s each on 16 vCPUs (AMD EPYC)."]}